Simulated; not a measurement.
{"formula": "Ba3Ir2H12", "space_group": "P-3m1", "property": "band gap under pressure", "method": {"name": "r²SCAN, from cells of slightly less and more volume with the shape and atoms relaxed, at 0 K", "program": "dft", "known_error": "In our tests of r²SCAN on nine mostly stiff crystals without moments, the gap's dE/d ln V was on average 1.0 eV from the measured one and its dE/dP 7 meV per GPa, though a soft crystal's error per GPa can be many times that."}, "notes": ["The slopes leave out spin–orbit coupling, which can change them.", "The remaining notes are on the crystal's structure and ground state.", "The gap in r²SCAN is typically 20 to 30% too narrow, by our tests.", "With spin–orbit coupling a gap in r²SCAN is usually too narrow, so it needn't be nearer the real one than the gap without."], "caution": "Some of these results are doubtful; see the notes after them.", "structure": {"cell": {"a": 5.48, "c": 8.887}, "sites": [["Ba", "1a", 0, 0, 0], ["Ba", "2d", "1/3", "2/3", 0.3592], ["Ir", "2d", "1/3", "2/3", 0.7596], ["H", "6i", 0.1867, 0.8133, 0.6528], ["H", "6i", 0.4733, 0.5267, 0.8716]], "relaxed_in": "r²SCAN", "starting_structure": "a calculated one from the Materials Project"}, "values": {"gap_slope_with_pressure_meV_per_GPa": 3.9, "gap_slope_with_log_volume_eV": -0.14, "least_direct_gap_slope_with_log_volume_eV": -0.47, "hydrostatic_bulk_modulus_GPa": 36.7}, "ground_state": {"method": "r²SCAN", "program": "dft", "energy_above_hull_meV_per_atom": 0, "band_gap_eV": 3.51, "band_gap_with_spin_orbit_eV": 3.18, "magnetic_order": "none"}, "notes_on_the_results": {"notes": ["With 2% less and more volume (steps of 0.02 in ln V), and the shape and atoms relaxed, the pressure changes by +0.76 and −0.70 GPa, which is a bulk modulus of 36.7 GPa. Each 1% of volume changes a by 0.28% and c by 0.43%.", "The r²SCAN gap changes by +2 meV when squeezed and by −4 meV when stretched, so dE/d ln V is −0.14 eV and dE/dP is 3.9 meV per GPa.", "The least direct gap changes by +8 meV when squeezed and by −10 meV when stretched, so its dE/d ln V is −0.47 eV and its dE/dP is 12.8 meV per GPa.", "A slope of under 1 eV in the volume is within the method's error, so even its sign is unsure."]}, "run_times": {"this_property": ["r²SCAN relaxation in a fixed cell, 5 runs (17 atoms, 240 k-points): from 10 s (1 step) to 15 s (3 steps) on 16 vCPUs (AMD EPYC), summing to 61 s.", "r²SCAN single point with band energies, 3 runs (17 atoms, bands at 32 k-points): from 11 s (75 k-points) to 12 s (48 k-points) on 4 vCPUs (AMD EPYC), summing to 35 s.", "Together these used 19 vCPU-minutes."]}}